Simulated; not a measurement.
{"formula": "Li3NiFe3O8", "space_group": "R-3m", "property": "refractive index and optical absorption", "method": {"name": "r²SCAN+U by independent particles, moved to HSE06's gap, without excitons, local fields, phonons or spin–orbit coupling", "program": "dft", "known_error": "In our test on pyrite, in which so large a shift was set by d levels, this method put the edge of absorption over 1 eV too high."}, "notes": ["In a magnet one shift for all transitions is crude, and those within an ion's own shell, which colour many such crystals, are missing.", "The onsets share the error of HSE06's gap. In our tests on 44 magnetic insulators of 3d metals, HSE06 missed the measured gap, mostly an edge of absorption, by 0.7 eV on average, and was usually too wide.", "The remaining notes are on the crystal's structure and ground state.", "In our tests on oxides, the gap in r²SCAN with a U missed measured ones by 0.5 eV on average, and was about as often too wide as too narrow.", "r²SCAN+U can choose the wrong magnetic order, or give one to a crystal that really has none."], "caution": "Some of these results are doubtful; see the notes after them.", "values": {"refractive_index_at_long_wavelengths": 2.23, "electronic_permittivity": 4.96, "refractive_index_at_589_nm": 2.37, "refractive_index_at_589_nm_by_polarisation": {"across c": 2.47, "along c": 2.17}, "birefringence_at_long_wavelengths": 0.244, "birefringence_at_589_nm": 0.3, "abbe_number": null, "onset_of_direct_absorption_at_1_per_μm_eV": 2.88, "onset_above_band_gap_eV": 0.69, "onset_of_direct_absorption_at_10_per_μm_eV": 3.39, "direct_absorption_at_589_nm_per_μm": 0, "efficiency_of_an_ideal_solar_cell_0.5_μm_thick_by_direct_absorption_percent": 6.5}, "structure": {"cell": {"a": 5.851, "c": 14.414}, "sites": [["Li", "9d", 0.5, 0, 0.5], ["Ni", "3a", 0, 0, 0], ["Fe", "9e", 0.5, 0, 0], ["O", "6c", 0, 0, 0.2569], ["O", "18h", 0.1548, 0.8452, 0.0724]], "relaxed_in": "r²SCAN+U (U = 2.4 eV on Ni and 2.5 eV on Fe)", "starting_structure": "a calculated one from the Materials Project"}, "ground_state": {"method": "r²SCAN+U", "program": "dft", "energy_above_hull_meV_per_atom": 44, "magnetic_order": "antiferromagnetic"}, "notes_on_the_results": {"notes": ["The shift to HSE06's gap, of 1.14 eV, is probably set by d or f levels. It would then be false for the other transitions, and this spectrum far from the real one.", "Every transition is moved up by 1.14 eV, which makes the least direct gap 2.35 eV, as in HSE06. The band gap in HSE06 is 2.19 eV, and without phonons nothing is absorbed between the two.", "The transition across r²SCAN+U's least direct gap is forbidden or nearly so: its Kane energy 2|p|²/m is under 0.01 eV. The first transition at that point whose mean Kane energy is 1 eV or more lies 1.99 eV higher.", "Direct absorption that is under 1 per μm, but can still matter in a thick piece, begins at the least direct gap of 2.35 eV.", "The polarisations' onsets lie close together: their spread, from where one reaches 1 per μm to where all do, is 0.03 eV.", "Up to 9 eV, the mean ε₂, smoothed by 0.1 eV, has peaks of 6.2 at 4.5 eV and 7.3 at 6.1 eV.", "The mean index rises by 0.1399 from 656 to 486 nm, for an Abbe number of 9.8, which doesn't count, since the crystal absorbs at or near those wavelengths.", "Sunlight (AM1.5G) offers 10.8 mA/cm² above the band gap of 2.19 eV, of which a film 500 nm thick on a mirror, with no reflection at its front, absorbs 3.8 by direct transitions. With only the radiative loss of a perfect absorber with that gap, a film's efficiency would be 6.5%.", "If this gap lies between the filled and the empty d levels of Ni, HSE06 may overstate it, since in pyrite it sets such levels over 1 eV farther apart than GW does (Zhang and Jiang, 2021, Front. Chem. 9, 747972). The onsets would then be too high, and the index too low."]}, "run_times": {"this_property": ["HSE06 single point with band energies (30 atoms, 36 k-points, bands at 2 k-points, spin-polarised): 95 s on 16 vCPUs (Intel Xeon).", "r²SCAN+U single point with independent-particle optics (30 atoms, 200 k-points, 234 bands, k·p interpolation between the k-points, spin-polarised): 3.1 min on 16 vCPUs (Intel Xeon).", "r²SCAN+U single point with independent-particle optics (30 atoms, 200 k-points, 1 k-point for the optics, 77 empty bands, spin-polarised): 62 s on 16 vCPUs (Intel Xeon).", "Together these used 92 vCPU-minutes."]}}